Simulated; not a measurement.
{"material": "Sr₀.₅Pb₀.₅TiO₃/SrGeO₃ on SrGeO₃(001)", "family": "junctions of perovskite oxides", "design": {"substrate": "SrGeO3", "face": "001", "first": "Sr0.5Pb0.5TiO3", "second": "SrGeO3"}, "junction": "Sr₀.₅Pb₀.₅TiO₃/SrGeO₃ on SrGeO₃(001)", "structure": "perovskite", "substrate": "SrGeO₃", "face": "(001)", "method": {"program": "dft", "version": "0.2.0 for most permittivities and relaxations of superlattices", "settings": "PAW at 520 eV. Each layer is relaxed in r²SCAN as a strained bulk crystal. Its band edges are those of a dielectric-dependent hybrid, which is PBE0 with its share of exact exchange set once to the inverse of the layer's electronic permittivity in r²SCAN. r²SCAN adds the shifts from a finer k-mesh and from spin–orbit coupling. The potentials at the atoms of an r²SCAN superlattice line up the two layers, whose middles are held while the interfaces relax, and the barriers are the mean of its two interfaces'."}, "check_against_measurements": {"summary": "The barrier for holes was compared with five measured junctions (Schafranek et al., 2011; Treske et al., 2015; Baniecki et al., 2017; Kim et al., 2019; Hoffmann et al., 2026), which are too few for a verdict. Two of the five are photoemission values that their authors think 0.3 and 0.4 eV too small, and two more junctions were left out since laboratories disagree. Its mean error was 0.58 eV in a value, more than the measured values' mean size of 0.34 eV, and 0.43 eV in a change between two junctions, which beats predicting no change (0.73 eV) only through one of the five. Two barriers calculated as 1.1 eV were measured as 0.16 and 0.30 eV, and one calculated as −0.54 eV as 0.15 eV. HSE06, which hadn't been chosen beforehand, did better on the same five, with 0.37 eV in a value and 0.16 eV in a change. The barrier for electrons did worse than predicting no change, with a mean error of 1.2 eV on six junctions, whose values were derived from valence offsets and gaps, or from tunnelling fits that their authors call underestimates (Kim et al., 2017 and 2019; Cho et al., 2021). Alloys and the gaps are unchecked.", "properties": {"barrier for holes": {"bar": "missed, with too few cases, an error in a change of 0.43 eV, against a bar of 0.35 and 0.73 for predicting no change, and an error in a value of 0.58 eV, against a bar of 0.17", "least_change_taken_as_resolved": "0.75 eV"}}, "failed": {"barrier for electrons": "an error in a change of 0.83 eV, against a bar of 0.13 and 0.27 for predicting no change"}}, "warnings": "An alloy is one small ordered cell, the interfaces are undoped, and the atoms don't vibrate. Whether a layer could be grown, or would relax its strain, separate or take another structure, is untested. Each bulk layer keeps a centre of inversion, so a ferroelectric is calculated unpolarised. The superlattice's free planes can polarise. In five junctions with a titanate, barring their moves in the plane changed the r²SCAN line-up by up to 0.05 eV. Relaxed in the DFT code's r²SCAN, eleven alloys' lattice constants lay from 0.1% below to 0.8% above the interpolated ones, so an alloy's strains can be out by that much. Two B cations in equal amounts are in rock-salt order, whose gap may be far from a random alloy's. The layers share an AO plane at one interface and a BO₂ plane at the other, and the barriers are the mean of the two. Those planes leave no charge even where the cations' valences differ, so any electron gas is left out.", "definitions": "The barrier for electrons is the second layer's conduction edge less the first's, and that for holes is the first's valence edge less the second's. Of the four methods, the last is the result, and the only one that the check against measurements speaks of. The substrate only sets the lattice in the plane. Strain is positive under tension, against a lattice that in an alloy is interpolated linearly between calculated ones.", "barriers_from_the_first_layer_into_the_second_eV": {"r²SCAN": {"electrons": -1.177, "holes": 0.664}, "HSE06": {"electrons": -1.379, "holes": 1.14}, "dielectric-dependent hybrid": {"electrons": -1.142, "holes": 1.466}, "that hybrid with spin–orbit coupling": {"electrons": -1.116, "holes": 1.472}}, "calculated_alignment": "staggered (type II)", "layers": [{"material": "Sr₀.₅Pb₀.₅TiO₃", "is_an_ordered_model_of_an_alloy": true, "strains_along_the_cell_vectors_in_the_plane_percent": [-2.99, -2.99], "principal_strains_in_the_plane_percent": [-2.99, -2.99], "strain_along_the_growth_percent": 2.89, "mean_bonds_A": {"Ti–O": 1.952}, "mean_B_O_B_angles_degrees": {"in the plane": 164.5, "across the plane": 180.0}, "electronic_permittivity_r2scan": 6.57, "share_of_exact_exchange": 0.152, "orbitals_of_the_edges_r2scan": {"valence": {"O 2p": 0.706, "Pb 6s": 0.291}, "conduction": {"O 2p": 0.015, "Ti 3d": 0.984}}, "gap_eV": {"r²SCAN": 1.484, "HSE06": 2.266, "dielectric-dependent hybrid": 2.25, "that hybrid with spin–orbit coupling": 2.214}, "structure_before_relaxing_A": {"symbols": ["O", "O", "O", "O", "O", "O", "O", "O", "O", "O", "O", "O", "Ti", "Ti", "Ti", "Ti", "Sr", "Pb", "Sr", "Pb"], "cell": [[5.378, 0.0, 0.0], [0.0, 5.378, 0.0], [0.0, 0.0, 7.984312]], "positions": [[1.21005, 1.47895, -0.199618], [3.89905, 1.21005, 0.199618], [1.47895, 4.16795, -0.199618], [4.16795, 3.89905, 0.199618], [0.268886, 0.0, 1.996078], [2.420114, 2.689, 1.996078], [1.47895, 1.21005, 4.191774], [4.16795, 1.47895, 3.792538], [1.21005, 3.89905, 4.191774], [3.89905, 4.16795, 3.792538], [-0.268886, 0.0, 5.988234], [2.957886, 2.689, 5.988234], [0.0, 0.0, 0.0], [2.689, 2.689, 0.0], [0.0, 0.0, 3.992156], [2.689, 2.689, 3.992156], [2.689, 0.0, 1.996078], [0.0, 2.689, 1.996078], [2.689, 0.0, 5.988234], [0.0, 2.689, 5.988234]]}, "structure_after_relaxing_A": {"symbols": ["O", "O", "O", "O", "O", "O", "O", "O", "O", "O", "O", "O", "Ti", "Ti", "Ti", "Ti", "Sr", "Pb", "Sr", "Pb"], "cell": [[5.378, 0.0, 0.0], [0.0, 5.378, 0.0], [0.0, -0.000168, 8.066194]], "positions": [[1.174559, 1.514266, 8.065901], [3.837631, 1.148634, 0.000207], [1.540369, 4.229198, 8.065988], [4.203441, 3.863566, 0.000293], [0.000387, -4.2e-05, 2.016549], [2.688492, 2.688958, 2.016549], [1.540369, 1.14855, 4.033304], [4.203441, 1.51435, 4.032804], [1.174559, 3.863482, 4.03339], [3.837631, 4.229282, 4.03289], [5.377613, -0.000126, 6.049646], [2.689508, 2.688874, 6.049646], [-0.0, -0.0, -0.0], [2.689, 2.689, -0.0], [-0.0, -8.4e-05, 4.033097], [2.689, 2.688916, 4.033097], [2.688897, -4.2e-05, 2.016549], [0.000102, 2.688958, 2.016549], [2.689103, -0.000126, 6.049646], [-0.000102, 2.688874, 6.049646]]}}, {"material": "SrGeO₃", "is_an_ordered_model_of_an_alloy": false, "strains_along_the_cell_vectors_in_the_plane_percent": [0.0, 0.0], "principal_strains_in_the_plane_percent": [0.0, 0.0], "strain_along_the_growth_percent": -0.01, "mean_bonds_A": {"Ge–O": 1.902}, "mean_B_O_B_angles_degrees": {"in the plane": 178.7, "across the plane": 178.1}, "electronic_permittivity_r2scan": 4.28, "share_of_exact_exchange": 0.234, "orbitals_of_the_edges_r2scan": {"valence": {"O 2p": 1.0}, "conduction": {"O 2s": 0.234, "O 2p": 0.018, "Ge 4s": 0.746}}, "gap_eV": {"r²SCAN": 0.971, "HSE06": 2.027, "dielectric-dependent hybrid": 2.573, "that hybrid with spin–orbit coupling": 2.571}, "structure_before_relaxing_A": {"symbols": ["O", "O", "O", "O", "O", "O", "O", "O", "O", "O", "O", "O", "Ge", "Ge", "Ge", "Ge", "Sr", "Sr", "Sr", "Sr"], "cell": [[5.378, 0.0, 0.0], [0.0, 5.378, 0.0], [0.0, 0.0, 7.606]], "positions": [[1.21005, 1.47895, -0.190141], [3.89905, 1.21005, 0.190141], [1.47895, 4.16795, -0.190141], [4.16795, 3.89905, 0.190141], [0.268913, 0.0, 1.9015], [2.420087, 2.689, 1.9015], [1.21005, 1.47895, 3.993141], [3.89905, 1.21005, 3.612859], [1.47895, 4.16795, 3.993141], [4.16795, 3.89905, 3.612859], [-0.268913, 0.0, 5.7045], [2.957913, 2.689, 5.7045], [0.0, 0.0, 0.0], [2.689, 2.689, 0.0], [0.0, 0.0, 3.803], [2.689, 2.689, 3.803], [2.689, 0.0, 1.9015], [0.0, 2.689, 1.9015], [2.689, 0.0, 5.7045], [0.0, 2.689, 5.7045]]}, "structure_after_relaxing_A": {"symbols": ["O", "O", "O", "O", "O", "O", "O", "O", "O", "O", "O", "O", "Ge", "Ge", "Ge", "Ge", "Sr", "Sr", "Sr", "Sr"], "cell": [[5.378, 0.0, 0.0], [0.0, 5.378, 0.0], [0.0, 0.0, 7.605393]], "positions": [[1.344279, 1.344725, 7.583852], [4.033279, 1.344275, 0.021541], [1.344721, 4.033725, 7.583852], [4.033721, 4.033275, 0.021541], [0.03072, 0.0, 1.901348], [2.65828, 2.689, 1.901348], [1.344279, 1.344725, 3.824237], [4.033279, 1.344275, 3.781156], [1.344721, 4.033725, 3.824237], [4.033721, 4.033275, 3.781156], [5.34728, -0.0, 5.704045], [2.71972, 2.689, 5.704045], [-0.0, 0.0, 0.0], [2.689, 2.689, 0.0], [0.0, 0.0, 3.802696], [2.689, 2.689, 3.802696], [2.6895, -5.5e-05, 1.901348], [-0.0005, 2.688945, 1.901348], [2.6885, 5.5e-05, 5.704045], [0.0005, 2.689055, 5.704045]]}}], "superlattice": {"thicknesses_A": {"Sr₀.₅Pb₀.₅TiO₃": 22.2, "SrGeO₃": 24.7}, "atoms_held": [1, 3, 6, 8, 11, 14, 17, 20, 23, 26, 29, 31, 34, 36, 39, 42, 45, 48, 51, 53, 56, 59, 63, 66, 70, 73, 76, 79, 82, 85, 89, 92, 95, 98, 102, 105, 108, 111, 115, 118], "structure_before_relaxing_A": {"symbols": ["O", "O", "O", "O", "O", "O", "O", "O", "O", "O", "O", "O", "O", "O", "O", "O", "O", "O", "O", "O", "O", "O", "O", "O", "O", "O", "O", "O", "O", "O", "O", "O", "O", "Ti", "Ti", "Ti", "Ti", "Ti", "Ti", "Ti", "Ti", "Ti", "Ti", "Ti", "Sr", "Sr", "Sr", "Pb", "Pb", "Pb", "Sr", "Sr", "Pb", "Pb", "Pb", "O", "O", "O", "O", "O", "O", "O", "O", "O", "O", "O", "O", "O", "O", "O", "O", "O", "O", "O", "O", "O", "O", "O", "O", "O", "O", "O", "O", "O", "O", "O", "O", "O", "O", "O", "O", "O", "O", "O", "Ge", "Ge", "Ge", "Ge", "Ge", "Ge", "Ge", "Ge", "Ge", "Ge", "Ge", "Ge", "Ge", "Sr", "Sr", "Sr", "Sr", "Sr", "Sr", "Sr", "Sr", "Sr", "Sr", "Sr", "Sr", "Sr"], "cell": [[5.378, 0.0, 0.0], [0.0, 5.378, 0.0], [0.0, -0.000462, 46.899561]], "positions": [[1.174559, 1.513972, 46.899268], [1.174559, 1.514266, 8.065901], [1.174559, 1.514098, 16.132095], [3.837631, 1.148466, 8.066401], [3.837631, 1.148298, 16.132595], [1.540369, 4.228904, 46.899354], [1.540369, 4.229198, 8.065988], [1.540369, 4.22903, 16.132182], [4.203441, 3.863398, 8.066487], [4.203441, 3.86323, 16.132681], [0.000387, 5.377958, 2.016549], [0.000387, 5.37779, 10.082743], [0.000387, 5.377622, 18.148937], [2.688492, 2.688958, 2.016549], [2.688492, 2.68879, 10.082743], [2.688492, 2.688622, 18.148937], [1.540369, 1.14855, 4.033304], [1.540369, 1.148382, 12.099498], [1.540369, 1.148214, 20.165692], [4.203441, 1.51435, 4.032804], [4.203441, 1.514182, 12.098998], [4.203441, 1.514014, 20.165192], [1.174559, 3.863482, 4.03339], [1.174559, 3.863314, 12.099584], [1.174559, 3.863146, 20.165778], [3.837631, 4.229282, 4.03289], [3.837631, 4.229114, 12.099084], [3.837631, 4.228946, 20.165278], [5.377613, 5.377874, 6.049646], [5.377613, 5.377706, 14.11584], [2.689508, 2.688874, 6.049646], [2.689508, 2.688706, 14.11584], [2.689508, 2.688538, 22.182034], [-0.0, -0.0, -0.0], [-0.0, 5.377832, 8.066194], [-0.0, 5.377664, 16.132388], [2.689, 2.688832, 8.066194], [2.689, 2.688664, 16.132388], [-0.0, 5.377916, 4.033097], [-0.0, 5.377748, 12.099291], [-0.0, 5.37758, 20.165485], [2.689, 2.688916, 4.033097], [2.689, 2.688748, 12.099291], [2.689, 2.68858, 20.165485], [2.688897, 5.377958, 2.016549], [2.688897, 5.37779, 10.082743], [2.688897, 5.377622, 18.148937], [0.000102, 2.688958, 2.016549], [0.000102, 2.68879, 10.082743], [0.000102, 2.688622, 18.148937], [2.689103, 5.377874, 6.049646], [2.689103, 5.377706, 14.11584], [5.377898, 2.688874, 6.049646], [5.377898, 2.688706, 14.11584], [5.377898, 2.688538, 22.182034], [1.344279, 1.344263, 24.061841], [1.344279, 1.344263, 31.667234], [1.344279, 1.344263, 39.272627], [4.033279, 1.343813, 24.104923], [4.033279, 1.343813, 31.710316], [4.033279, 1.343813, 39.315709], [4.033279, 1.344275, 0.021541], [1.344721, 4.033263, 24.061841], [1.344721, 4.033263, 31.667234], [1.344721, 4.033263, 39.272627], [4.033721, 4.032813, 24.104923], [4.033721, 4.032813, 31.710316], [4.033721, 4.032813, 39.315709], [4.033721, 4.033275, 0.021541], [0.03072, 5.377538, 25.98473], [0.03072, 5.377538, 33.590123], [0.03072, 5.377538, 41.195516], [2.65828, 2.688538, 25.98473], [2.65828, 2.688538, 33.590123], [2.65828, 2.688538, 41.195516], [1.344279, 1.344263, 27.907619], [1.344279, 1.344263, 35.513012], [1.344279, 1.344263, 43.118405], [4.033279, 1.343813, 27.864538], [4.033279, 1.343813, 35.469931], [4.033279, 1.343813, 43.075324], [1.344721, 4.033263, 27.907619], [1.344721, 4.033263, 35.513012], [1.344721, 4.033263, 43.118405], [4.033721, 4.032813, 27.864538], [4.033721, 4.032813, 35.469931], [4.033721, 4.032813, 43.075324], [5.34728, 5.377538, 22.182034], [5.34728, 5.377538, 29.787427], [5.34728, 5.377538, 37.39282], [5.34728, 5.377538, 44.998213], [2.71972, 2.688538, 29.787427], [2.71972, 2.688538, 37.39282], [2.71972, 2.688538, 44.998213], [-0.0, 5.377538, 24.083382], [-0.0, 5.377538, 31.688775], [-0.0, 5.377538, 39.294168], [2.689, 2.688538, 24.083382], [2.689, 2.688538, 31.688775], [2.689, 2.688538, 39.294168], [2.689, 2.689, 0.0], [-0.0, 5.377538, 27.886078], [-0.0, 5.377538, 35.491471], [-0.0, 5.377538, 43.096864], [2.689, 2.688538, 27.886078], [2.689, 2.688538, 35.491471], [2.689, 2.688538, 43.096864], [2.6895, 5.377483, 25.98473], [2.6895, 5.377483, 33.590123], [2.6895, 5.377483, 41.195516], [5.3775, 2.688483, 25.98473], [5.3775, 2.688483, 33.590123], [5.3775, 2.688483, 41.195516], [2.6885, 5.377593, 22.182034], [2.6885, 5.377593, 29.787427], [2.6885, 5.377593, 37.39282], [2.6885, -0.000407, 44.998213], [0.0005, 2.688593, 29.787427], [0.0005, 2.688593, 37.39282], [0.0005, 2.688593, 44.998213]]}, "structure_after_relaxing_A": {"symbols": ["O", "O", "O", "O", "O", "O", "O", "O", "O", "O", "O", "O", "O", "O", "O", "O", "O", "O", "O", "O", "O", "O", "O", "O", "O", "O", "O", "O", "O", "O", "O", "O", "O", "Ti", "Ti", "Ti", "Ti", "Ti", "Ti", "Ti", "Ti", "Ti", "Ti", "Ti", "Sr", "Sr", "Sr", "Pb", "Pb", "Pb", "Sr", "Sr", "Pb", "Pb", "Pb", "O", "O", "O", "O", "O", "O", "O", "O", "O", "O", "O", "O", "O", "O", "O", "O", "O", "O", "O", "O", "O", "O", "O", "O", "O", "O", "O", "O", "O", "O", "O", "O", "O", "O", "O", "O", "O", "O", "O", "Ge", "Ge", "Ge", "Ge", "Ge", "Ge", "Ge", "Ge", "Ge", "Ge", "Ge", "Ge", "Ge", "Sr", "Sr", "Sr", "Sr", "Sr", "Sr", "Sr", "Sr", "Sr", "Sr", "Sr", "Sr", "Sr"], "cell": [[5.378, 0.0, 0.0], [0.0, 5.378, 0.0], [0.0, -0.000462, 46.899561]], "positions": [[1.34376, 1.39096, 46.935324], [1.174559, 1.514266, 8.065901], [1.175972, 1.513052, 16.130019], [3.837631, 1.148466, 8.066401], [3.838342, 1.149014, 16.13182], [1.407542, 4.048565, 46.938226], [1.540369, 4.229198, 8.065988], [1.5402, 4.228862, 16.13029], [4.203441, 3.863398, 8.066487], [4.202222, 3.864805, 16.131422], [0.001768, 5.381467, 2.03482], [0.000387, 5.37779, 10.082743], [0.002253, 5.377511, 18.1478], [2.684409, 2.68779, 2.002566], [2.688492, 2.68879, 10.082743], [2.686579, 2.688963, 18.147837], [1.540933, 1.148174, 4.034013], [1.540369, 1.148382, 12.099498], [1.526004, 1.16289, 20.155809], [4.204439, 1.517437, 4.033909], [4.203441, 1.514182, 12.098998], [4.185577, 1.49623, 20.143273], [1.173201, 3.861651, 4.03758], [1.174559, 3.863314, 12.099584], [1.192758, 3.881436, 20.149282], [3.833763, 4.23085, 4.031863], [3.837631, 4.229114, 12.099084], [3.851824, 4.215064, 20.150801], [5.376141, 5.379089, 6.051805], [5.377613, 5.377706, 14.11584], [2.689727, 2.688361, 6.044067], [2.689508, 2.688706, 14.11584], [2.69526, 2.688299, 22.180402], [-0.001589, -0.00413, 0.046552], [0.0, 5.377832, 8.066194], [0.000342, 5.377916, 16.129445], [2.689, 2.688832, 8.066194], [2.689051, 2.689009, 16.12953], [-0.000802, 5.373614, 4.037941], [0.0, 5.377748, 12.099291], [6.1e-05, 5.377754, 20.150567], [2.688698, 2.685685, 4.029851], [2.689, 2.688748, 12.099291], [2.689907, 2.688778, 20.15063], [2.687744, 5.374134, 2.000375], [2.688897, 5.37779, 10.082743], [2.689359, 5.378213, 18.151237], [-0.000541, 2.678656, 2.01507], [0.000102, 2.68879, 10.082743], [0.000789, 2.689089, 18.154083], [2.688401, 5.376713, 6.048101], [2.689103, 5.377706, 14.11584], [5.377647, 2.68668, 6.047805], [5.377898, 2.688706, 14.11584], [5.37959, 2.688721, 22.191434], [1.31011, 1.378253, 24.085069], [1.344279, 1.344263, 31.667234], [1.339512, 1.347294, 39.27738], [3.984829, 1.294408, 24.099631], [4.033279, 1.343813, 31.710316], [4.029286, 1.338346, 39.311883], [3.970745, 1.329452, 0.046124], [1.393895, 4.081474, 24.083163], [1.344721, 4.033263, 31.667234], [1.34845, 4.037228, 39.278044], [4.068531, 3.99777, 24.101613], [4.033721, 4.032813, 31.710316], [4.038375, 4.02826, 39.312528], [4.031629, 3.986919, 0.0448], [0.016215, 5.376873, 25.985837], [0.03072, 5.377538, 33.590123], [0.018567, 5.377088, 41.195681], [2.67367, 2.687917, 25.985856], [2.65828, 2.688538, 33.590123], [2.669894, 2.686271, 41.195072], [1.357539, 1.330807, 27.901796], [1.344279, 1.344263, 35.513012], [1.35601, 1.331714, 43.112589], [4.047045, 1.356649, 27.872696], [4.033279, 1.343813, 35.469931], [4.043662, 1.354703, 43.092988], [1.33178, 4.019396, 27.901672], [1.344721, 4.033263, 35.513012], [1.333153, 4.018112, 43.110591], [4.021326, 4.045009, 27.87299], [4.033721, 4.032813, 35.469931], [4.020399, 4.041174, 43.090685], [5.371475, 5.377182, 22.180392], [5.3528, 5.377346, 29.788114], [5.34728, 5.377538, 37.39282], [5.368432, 5.374616, 44.976003], [2.714588, 2.68828, 29.788127], [2.71972, 2.688538, 37.39282], [2.698153, 2.68862, 45.005287], [0.000972, 5.377013, 24.079738], [0.0, 5.377538, 31.688775], [-0.001321, 5.376827, 39.29219], [2.689395, 2.687911, 24.079765], [2.689, 2.688538, 31.688775], [2.690155, 2.687718, 39.296046], [2.688374, 2.686204, 0.060032], [-0.000674, 5.376951, 27.886616], [0.0, 5.377538, 35.491471], [6e-05, 5.375118, 43.09156], [2.6905, 2.687946, 27.886637], [2.689, 2.688538, 35.491471], [2.687412, 2.686511, 43.105325], [2.689127, 5.376607, 25.995693], [2.6895, 5.377483, 33.590123], [2.688775, 5.376443, 41.194868], [5.378852, 2.687681, 25.989171], [5.3775, 2.688483, 33.590123], [5.377531, 2.686986, 41.19552], [2.689657, 5.377361, 22.177615], [2.688716, 5.376932, 29.789798], [2.6885, 5.377593, 37.39282], [2.688043, -0.004291, 44.989078], [0.000619, 2.687935, 29.789099], [0.0005, 2.688593, 37.39282], [-0.001174, 2.683909, 44.995698]]}}, "run_times": ["r²SCAN relaxation of a strained layer in the DFT code, 4 runs (20 atoms): 30 to 92 s each on 16 vCPUs (AMD EPYC, Intel Xeon).", "r²SCAN bands and permittivity of a strained layer in the DFT code, 2 runs (20 atoms): 44 to 158 s each on 16 vCPUs (AMD EPYC, Intel Xeon).", "r²SCAN, HSE06, dielectric-dependent hybrid and spin–orbit levels of a strained layer in the DFT code, 2 runs (20 atoms): 86 to 118 s each on 16 vCPUs (AMD EPYC, Intel Xeon).", "r²SCAN relaxation of the superlattice (120 atoms): 199 s on 16 vCPUs (Intel Xeon)."]}